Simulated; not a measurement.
{"material": "amorphous ZrO₂", "defect": "S in place of O", "method": "These results are calculated by density functional theory, in the hybrid HSE06 unless a key names another functional. The film is modelled by 6 periodic cells, with no surface, which were chosen from 12 for a low energy and a wide gap. First the learned potential PET-MAD-S 1.6 quenched them from the melt at about 70 K/ps, with springs to keep hot anions from pairing. r²SCAN then aged each by keeping whichever of over 100 local disturbances lowered it, and r²SCAN+rVV10 relaxed it to zero stress. Plain r²SCAN then relaxed its atoms once more. Each site is a random O atom of a cell. The film only relaxes about the defect, and isn't melted or annealed with it, so an impurity that was there during growth may be bonded otherwise. Our plane-wave PAW DFT code relaxed each charge at fixed volume and spin, first in r²SCAN (500 eV) from distorted starts and from the neighbouring charges' structures, and then in HSE06 (450 eV) from the best of those, at Γ. Spin–orbit coupling and zero-point motion are left out. Charged cells have Kumagai and Oba's correction, and vertical levels that of Gake et al., both in our own code, with the film's dielectric constants from perturbation theory in r²SCAN, at Γ in one to three of its cells.", "known_error": "In our tests, mostly on vacancies, H and main-group guests in oxides and nitrides, a site's thermodynamic level in HSE06 moved by 0.05 eV in VASP at the same structures (root mean square), by 0.2 in a cell four times as large, and by 0.2 with 60% more starts, which moved a mean of six sites by 0.1. Most hardly moved, and a few by 1 eV or more. Those starts moved HSE06's vertical levels by 0.4 eV, and formation energies in both HSE06 and r²SCAN by 0.2, apart from two sites in Si₃N₄. Where we compared them, HSE06's gaps of such cells lay from about 1.5 eV under measured ones (SiO₂ and AlN) to about 1 over (Nb₂O₅), so whether a level near an edge is in a real film's gap isn't settled.", "check_against_measurements": "In HSE06, eleven vertical levels in amorphous oxides were 0.9 eV from measured absorption, photoemission and detrapping energies (root mean square), which misses our bar of 0.6, though an absorption also has the attraction that these leave out. The error in a change was 1.2 eV, against 2.1 for predicting none. HSE06's thermodynamic levels in two silicate glasses failed against redox potentials in melts: under 80% of pairs were in order, and changes were worse than predicting none. A melt compensates each charge and these cells don't, and the errors follow the defect's charge, by about 1 eV for each unit.", "definitions": "A level is the Fermi level at which two relaxed charges are equal in energy, whatever barrier lies between them. A vertical level keeps the atoms of its first charge, and has no attraction between electron and hole. Each method's edges are its own highest filled and lowest empty levels of the same cell with nothing added. They can be tail states, and they and the film's own traps can lie on the miscoordinated atoms that a fast quench leaves. U is the level at which a charge gains an electron less that at which it loses one. It is given only at sites where every carrier is on or beside the defect, so its mean needn't be the difference of the mean levels. A carrier counts as spread if under about half of it lies in a sphere of 15 atoms' volume. So small a cell can't hold a shallow, hydrogen-like state. A state with no unpaired electron is spin-restricted. Each method has its own state of each charge, which is the lowest that it found, except that one with a spread carrier has to be 0.7 eV lower to count, and one with a carrier trapped elsewhere 0.5 eV. Charges that weren't tried can be lower, as the film itself can trap further carriers. A bond is any contact within 0.45 Å of the covalent radii's sum that no third atom bridges at over 80°. Formation energies have the Fermi level at the method's own valence edge, and exchange atoms with orthorhombic S₈ and O₂ molecules. They leave out what the glass itself gained, where undoing the defect shows a gain. An atom's spin or share is that in its Voronoi cell.", "charges_tried": ["+2", "+1", "0", "−1"], "site": "6 of 6", "place_angstrom": [3.17, 3.55, 7.18], "bonds_of_the_O_that_was_there_in_r2scan": "Zr at 2.08, Zr at 2.21, Zr at 2.26, Zr at 2.45 Å", "the_host_cells_atoms_by_number_of_bonds_in_r2scan": {"O": {"2": 3, "3": 46, "4": 23}, "Zr": {"5": 1, "6": 15, "7": 19, "8": 1}}, "structure_before_relaxing_made_from_the_r2scan_host": {"lattice_angstrom": [[10.994, 0.081, 0.074], [0.081, 10.905, 0.126], [0.074, 0.126, 11.398]], "positions_angstrom": {"O1": [4.86, 6.27, 2.72], "O2": [1.33, 9.78, 9.16], "O3": [1.56, 4.63, 2.19], "O4": [8.63, 9.08, 5.44], "O5": [1.15, 8.59, 0.86], "O6": [1.29, 1.63, 1.76], "O7": [3.25, 0.79, 4.55], "O8": [8.78, 1.88, 11.35], "O9": [1.94, 6.89, 8.3], "O10": [4.23, 0.2, 7.14], "O11": [4.74, 4.0, 4.58], "O12": [1.36, 8.25, 5.72], "O13": [10.68, 7.02, 3.38], "O14": [9.12, 9.49, 0.29], "O15": [6.85, 5.17, 5.95], "O16": [9.93, 2.84, 2.06], "O17": [4.96, 5.86, 8.53], "O18": [7.55, 9.6, 9.31], "O19": [2.74, 5.62, 5.71], "O20": [7.05, 10.8, 6.62], "O21": [7.15, 7.21, 10.56], "O22": [6.08, 8.7, 4.34], "O23": [2.41, 1.27, 8.63], "O24": [8.53, 10.79, 3.04], "O25": [8.61, 3.41, 7.22], "O26": [5.68, 0.13, 3.44], "O27": [7.58, 5.42, 1.07], "O28": [0.25, 1.06, 4.26], "O29": [7.29, 3.99, 10.38], "O30": [9.87, 10.48, 9.27], "O31": [3.7, 9.11, 5.3], "O32": [3.99, 8.4, 8.26], "O33": [10.1, 6.32, 1.08], "O34": [4.88, 6.81, 5.82], "O35": [9.74, 4.17, 11.08], "O36": [2.22, 6.03, 0.09], "O37": [5.79, 3.35, 7.77], "O38": [5.4, 1.76, 5.48], "O39": [8.26, 4.4, 3.23], "O40": [3.13, 10.69, 11.05], "O41": [10.56, 3.95, 4.82], "O42": [4.65, 7.76, 10.76], "O43": [3.84, 3.52, 2.21], "O44": [0.65, 4.57, 8.17], "O45": [1.56, 3.14, 10.99], "O46": [7.77, 1.54, 8.84], "O47": [0.28, 0.12, 0.01], "O48": [0.97, 2.34, 6.91], "O49": [8.19, 2.13, 5.07], "O50": [9.76, 0.25, 6.69], "O51": [10.43, 7.45, 10.1], "O52": [6.68, 10.76, 0.66], "O53": [9.17, 5.47, 8.89], "O54": [4.88, 5.27, 11.4], "O55": [10.93, 6.08, 6.26], "O56": [7.51, 7.74, 2.2], "O57": [3.2, 4.48, 9.71], "O58": [2.13, 3.36, 4.54], "O59": [9.99, 8.19, 7.39], "O60": [2.49, 6.91, 3.2], "O61": [8.65, 6.5, 4.8], "O62": [4.62, 2.54, 10.69], "O63": [10.85, 9.64, 4.29], "O64": [10.77, 2.22, 9.39], "O65": [2.59, 9.57, 2.97], "O66": [6.43, 2.47, 2.07], "O67": [5.2, 10.3, 9.78], "O68": [3.85, 0.82, 1.68], "O69": [1.78, 10.8, 6.7], "O70": [5.13, 8.7, 1.71], "O71": [6.96, 8.06, 7.41], "Zr72": [1.81, 3.17, 8.94], "Zr73": [4.86, 4.76, 6.45], "Zr74": [8.81, 6.31, 2.68], "Zr75": [0.59, 2.77, 3.28], "Zr76": [10.78, 2.15, 0.3], "Zr77": [8.27, 11.0, 10.63], "Zr78": [2.06, 10.68, 1.35], "Zr79": [8.59, 9.63, 7.56], "Zr80": [4.85, 0.69, 11.36], "Zr81": [5.99, 8.37, 9.26], "Zr82": [1.09, 4.3, 6.12], "Zr83": [8.92, 3.3, 9.26], "Zr84": [1.01, 6.73, 1.73], "Zr85": [5.31, 10.55, 5.5], "Zr86": [2.97, 1.64, 6.38], "Zr87": [1.74, 10.13, 4.79], "Zr88": [10.83, 6.56, 8.28], "Zr89": [9.38, 0.24, 4.6], "Zr90": [4.16, 8.17, 3.35], "Zr91": [8.58, 4.17, 5.24], "Zr92": [4.9, 2.08, 3.3], "Zr93": [6.91, 7.29, 5.61], "Zr94": [7.09, 1.93, 6.89], "Zr95": [8.93, 6.11, 10.81], "Zr96": [6.99, 9.75, 2.47], "Zr97": [0.28, 0.51, 7.99], "Zr98": [10.95, 9.33, 10.79], "Zr99": [10.35, 7.87, 5.25], "Zr100": [8.01, 3.36, 1.32], "Zr101": [3.33, 10.3, 8.94], "Zr102": [2.94, 4.11, 0.49], "Zr103": [3.01, 7.53, 6.56], "Zr104": [3.26, 4.99, 3.58], "Zr105": [5.44, 4.09, 9.67], "Zr106": [3.37, 6.56, 9.74], "Zr107": [5.81, 6.78, 0.9], "S108": [3.17, 3.55, 7.18]}}, "gap_in_hse06_ev": 5.24, "gap_in_r2scan_ev": 4.07, "levels": [{"charges": "+2/+1", "above_valence_edge_in_hse06_ev": 2.9, "below_conduction_edge_in_hse06_ev": 2.34, "above_valence_edge_in_r2scan_ev": 1.86}, {"charges": "+1/0", "above_valence_edge_in_hse06_ev": 1.44, "below_conduction_edge_in_hse06_ev": 3.8, "above_valence_edge_in_r2scan_ev": 0.74}, {"charges": "0/−1", "above_valence_edge_in_hse06_ev": 4.47, "below_conduction_edge_in_hse06_ev": 0.77, "above_valence_edge_in_r2scan_ev": 3.59, "notes_on_hse06": ["Here a carrier lies mainly on the film's atoms beyond the defect's first neighbours at charge −1, in a trap that the film has anyway or that the defect made."]}, {"charges": "+2/0", "above_valence_edge_in_hse06_ev": 2.17, "below_conduction_edge_in_hse06_ev": 3.07, "above_valence_edge_in_r2scan_ev": 1.3}], "vertical_levels": [{"from_charge": "+1", "to_charge": "+2", "above_valence_edge_in_hse06_ev": 0.16, "below_conduction_edge_in_hse06_ev": 5.08}, {"from_charge": "+1", "to_charge": "0", "above_valence_edge_in_hse06_ev": 2.89, "below_conduction_edge_in_hse06_ev": 2.35}, {"from_charge": "0", "to_charge": "+1", "above_valence_edge_in_hse06_ev": 0.28, "below_conduction_edge_in_hse06_ev": 4.96}], "u_by_charge_in_hse06_ev": {"+1": -1.46}, "states_in_hse06": [{"charge": "+2", "unpaired_electrons": 0, "carriers": "on or beside the defect", "lowest_of_the_charges_tried_at_fermi_levels": "below 2.17 eV", "formation_energy_in_r2scan_ev": 1.16, "correction_included_in_hse06_ev": 0.39, "bonds_of_the_added_S": "O at 1.71, Zr at 2.58 Å", "new_bonds_between_anions": ["O38–S108 at 1.71 Å"], "other_minima": [{"uncorrected_energy_over_this_in_hse06_ev": 0.21, "unpaired_electrons": 0}], "unpaired_electrons_tried_in_either_method": [0, 2], "starts": {"HSE06": 2, "r²SCAN": 17}, "largest_force_ev_per_angstrom": 0.041, "relaxed_positions_of_atoms_that_moved_over_0.15_angstrom": {"O4": [8.43, 8.77, 5.55], "O7": [3.74, 1.04, 4.66], "O10": [4.08, 0.09, 7.02], "O17": [4.98, 5.69, 8.51], "O24": [8.6, 10.66, 3.08], "O26": [5.88, 0.29, 3.56], "O29": [7.43, 4.06, 10.34], "O37": [3.05, 3.56, 7.16], "O38": [5.67, 2.63, 6.51], "O46": [8.2, 1.57, 8.91], "O50": [9.47, 0.34, 6.68], "O62": [4.91, 2.44, 10.64], "O63": [10.69, 9.62, 4.56], "O69": [1.61, 10.89, 6.54], "Zr83": [9.1, 3.42, 9.25], "Zr87": [1.6, 9.96, 4.79], "Zr89": [9.43, 0.43, 4.52], "Zr92": [4.84, 2.09, 3.06], "Zr94": [7.6, 1.71, 6.99], "Zr99": [10.25, 7.75, 5.31], "Zr102": [2.8, 4.22, 0.5], "Zr105": [5.52, 4.23, 9.91], "S108": [5.4, 2.33, 8.17]}}, {"charge": "+1", "unpaired_electrons": 1, "carriers": "on or beside the defect", "formation_energy_in_r2scan_ev": 3.02, "correction_included_in_hse06_ev": 0.16, "bonds_of_the_added_S": "Zr at 2.54, Zr at 2.59, Zr at 2.66 Å", "atoms_with_most_spin": [{"atom": "S108", "spin": 0.59}, {"atom": "O37", "spin": 0.24, "from_the_added_atom_angstrom": 2.4, "bonds": "Zr at 2.10, Zr at 2.21, Zr at 2.28, Zr at 2.69 Å"}], "other_minima": [{"uncorrected_energy_over_this_in_hse06_ev": 0.17, "unpaired_electrons": 1}, {"uncorrected_energy_over_this_in_hse06_ev": 1.42, "unpaired_electrons": 1, "carriers": "some trapped elsewhere in the film"}], "unpaired_electrons_tried_in_either_method": [1], "starts": {"HSE06": 3, "r²SCAN": 19}, "largest_force_ev_per_angstrom": 0.022, "relaxed_positions_of_atoms_that_moved_over_0.15_angstrom": {"O4": [8.51, 8.77, 5.57], "O6": [1.41, 1.81, 1.61], "O10": [4.08, 0.2, 7.04], "O17": [4.98, 5.91, 8.7], "O20": [6.95, 10.59, 6.7], "O24": [8.53, 10.68, 3.17], "O26": [5.6, 0.01, 3.35], "O28": [0.43, 1.02, 4.03], "O37": [3.3, 3.47, 7.22], "O38": [5.81, 1.63, 5.27], "O44": [0.79, 4.66, 8.13], "O45": [1.43, 3.29, 10.91], "O49": [8.43, 2.15, 4.93], "O50": [9.46, 0.34, 6.62], "O54": [4.81, 5.32, 11.61], "O55": [10.78, 6.03, 6.31], "O59": [10.14, 8.26, 7.43], "O62": [4.49, 2.71, 10.95], "O63": [10.8, 9.64, 4.48], "O69": [1.56, 10.9, 6.57], "O71": [7.01, 7.89, 7.54], "Zr75": [0.67, 2.87, 3.19], "Zr86": [2.8, 1.65, 6.3], "Zr89": [9.57, 0.41, 4.48], "Zr94": [7.47, 1.63, 6.67], "Zr105": [5.4, 4.31, 9.97], "S108": [5.52, 2.75, 7.96]}}, {"charge": "0", "unpaired_electrons": 0, "lowest_of_the_charges_tried_at_fermi_levels": "above 2.17 eV and below 4.47 eV", "formation_energy_in_r2scan_ev": 3.76, "bonds_of_the_added_S": "Zr at 2.52, Zr at 2.52, Zr at 2.58, Zr at 2.98 Å", "unpaired_electrons_tried_in_either_method": [0], "starts": {"HSE06": 1, "r²SCAN": 12}, "largest_force_ev_per_angstrom": 0.043, "relaxed_positions_of_atoms_that_moved_over_0.15_angstrom": {"O11": [4.64, 3.9, 4.67], "O20": [7.03, 10.64, 6.67], "O26": [5.51, -0.05, 3.3], "O34": [4.88, 6.86, 5.98], "O37": [2.94, 3.71, 7.14], "O38": [5.78, 1.59, 5.21], "O46": [7.98, 1.51, 8.81], "O49": [8.41, 2.1, 5.0], "O50": [9.6, 0.32, 6.7], "O62": [4.53, 2.66, 10.9], "Zr94": [7.43, 1.7, 6.76], "Zr105": [5.42, 4.19, 9.87], "S108": [5.39, 2.74, 7.8]}}, {"charge": "−1", "unpaired_electrons": 1, "carriers": "some trapped elsewhere in the film", "lowest_of_the_charges_tried_at_fermi_levels": "above 4.47 eV", "formation_energy_in_r2scan_ev": 7.35, "correction_included_in_hse06_ev": -0.02, "bonds_of_the_added_S": "Zr at 2.51, Zr at 2.51, Zr at 2.60, Zr at 2.99 Å", "atoms_with_most_spin": [{"atom": "Zr73", "spin": 0.34, "from_the_added_atom_angstrom": 2.6, "bonds": "O at 2.06, O at 2.11, O at 2.20, O at 2.21, O at 2.37, O at 2.52, S at 2.60 Å"}, {"atom": "Zr103", "spin": 0.26, "from_the_added_atom_angstrom": 5.4, "bonds": "O at 2.02, O at 2.12, O at 2.13, O at 2.15, O at 2.18, O at 2.19 Å"}], "other_minima": [{"uncorrected_energy_over_this_in_hse06_ev": 0.05, "unpaired_electrons": 1}], "unpaired_electrons_tried_in_either_method": [1], "starts": {"HSE06": 3, "r²SCAN": 14}, "largest_force_ev_per_angstrom": 0.032, "relaxed_positions_of_atoms_that_moved_over_0.15_angstrom": {"O11": [4.63, 3.91, 4.67], "O17": [5.14, 5.9, 8.74], "O19": [2.64, 5.68, 5.57], "O26": [5.54, 0.02, 3.31], "O37": [2.91, 3.73, 7.14], "O38": [5.76, 1.62, 5.25], "O46": [7.96, 1.51, 8.81], "O49": [8.38, 2.12, 5.0], "O50": [9.61, 0.33, 6.71], "O62": [4.53, 2.66, 10.92], "Zr73": [4.67, 4.89, 6.49], "Zr94": [7.4, 1.72, 6.76], "Zr105": [5.45, 4.2, 9.88], "S108": [5.37, 2.77, 7.82]}}]}